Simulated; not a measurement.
{"formula": "US4Cl", "space_group": "P-1", "property": "refractive index and optical absorption", "method": {"name": "r²SCAN+rVV10 by independent particles, moved to HSE06's gap, without excitons, local fields, phonons or spin–orbit coupling", "program": "dft", "known_error": "We have no test on magnets, and in our tests on 54 other crystals with direct gaps over 1.2 eV, it missed the refractive index measured below the gap by 3% on average."}, "notes": ["Spin–orbit coupling, which is left out, splits a partly filled f shell, and may change the gap and this spectrum markedly.", "The onsets share the error of HSE06's gap. We have no test on such magnets, and in our tests on four magnetic dioxides of actinides HSE06 missed the measured gap by 0.3 eV on average.", "The remaining notes are on the crystal's structure and ground state.", "A partly filled 5f shell has several states in r²SCAN, and a calculation can end in one that is up to 0.1 eV per atom above the lowest, with another gap and another ranking of the magnetic orders. An order of the 5f electrons can distort a crystal far more here than it really does: in our tests it strained a cubic one by 3.5%.", "The ground state's moments on uranium are the spins alone, without the orbital moments that spin–orbit coupling brings. The real moments on uranium, and their order, may be quite different, or they may vanish.", "r²SCAN puts the filled 5f levels of uranium too high and the empty ones too low, so the real gap may be much wider than r²SCAN's.", "With spin–orbit coupling a gap in r²SCAN+rVV10 is usually too narrow, so it needn't be nearer the real one than the gap without.", "r²SCAN+rVV10 can choose the wrong magnetic order, or give one to a crystal that really has none."], "caution": "Some of these results are doubtful; see the notes after them.", "values": {"refractive_index_at_long_wavelengths": 2.66, "electronic_permittivity": 7.1, "refractive_index_at_589_nm": 2.77, "refractive_index_at_589_nm_by_polarisation": {"at 9° from a": 2.45, "nearly perpendicular to the ab plane": 2.7, "at 9° from b": 3.15}, "birefringence_at_long_wavelengths": 0.493, "birefringence_at_589_nm": 0.703, "abbe_number": null, "onset_of_direct_absorption_at_1_per_μm_eV": 1.78, "onset_above_band_gap_eV": 0.05, "onset_of_direct_absorption_at_10_per_μm_eV": 2.0, "direct_absorption_at_589_nm_per_μm": 11, "efficiency_of_an_ideal_solar_cell_0.5_μm_thick_by_direct_absorption_percent": 26.5}, "structure": {"cell": {"a": 3.734, "b": 5.786, "c": 6.961, "alpha": 75.71, "beta": 75.07, "gamma": 89.75}, "sites": [["U", "1a", 0, 0, 0], ["S", "2i", 0.3416, 0.0987, 0.27], ["S", "2i", 0.3972, 0.7466, 0.2791], ["Cl", "1c", 0, 0.5, 0]], "relaxed_in": "r²SCAN+rVV10", "starting_structure": "a guess, made by putting other elements into another crystal's structure, and relaxing or resizing it with learned potentials"}, "ground_state": {"method": "r²SCAN+rVV10", "program": "dft", "energy_above_hull_meV_per_atom": 45, "magnetic_order": "antiferromagnetic", "kind_of_order_is_decided_in_this_method": false}, "notes_on_the_results": {"notes": ["Every transition is moved up by 0.99 eV, which makes the least direct gap 1.78 eV, as in HSE06. The band gap in HSE06 is 1.73 eV, and without phonons nothing is absorbed between the two.", "The transition across r²SCAN+rVV10's least direct gap is forbidden or nearly so: its Kane energy 2|p|²/m is under 0.01 eV. The first transition at that point whose mean Kane energy is 1 eV or more lies 2.40 eV higher.", "Some polarisation reaches 1 per μm at 1.78 eV, and at 2.34 eV all of them do, a spread of 0.56 eV. The first polarisation lies along a and the last nearly perpendicular to the ab plane, 87° apart.", "Up to 9 eV, the mean ε₂, smoothed by 0.1 eV, has peaks of 3.4 at 2.0 eV, 7.3 at 3.1 eV, 5.5 at 5.6 eV and 6.3 at 9.0 eV.", "Light of 589 nm lies above the direct gap, so the index there is the real part of a complex one, which we haven't tested and which can change fast with the wavelength. The mean index rises by 0.0188 from 656 to 486 nm, for an Abbe number of 95.0, which doesn't count, since the crystal absorbs at or near those wavelengths.", "The mean indices, the absorption, its onsets and the efficiency are from n and k averaged over the three principal polarisations, whose permittivities are the eigenvalues of the complex tensor. The electronic permittivity is the mean of those eigenvalues in the static limit, and so needn't be the mean index squared. At 589 nm the three polarisations have indices of 2.48, 2.70 and 3.13, and coefficients 4πk/λ of 31, 0.26 and 1.2 per μm. The principal polarisations aren't all linear here, so their indices differ from those of linear ones, which give the birefringence. The onsets that are given for single polarisations are for linear ones, which needn't be these. Where the polarisations differ much, a real film or powder can be far from their mean, depending on its grains' size and orientation.", "Sunlight (AM1.5G) offers 21.7 mA/cm² above the band gap of 1.73 eV, of which a film 500 nm thick on a mirror, with no reflection at its front, absorbs 20.2 by direct transitions. With only the radiative loss of a perfect absorber with that gap, a film's efficiency would be 26.5%. That is as uncertain as the absorption near the edge.", "The shift exceeds the gap that it corrects, so the strength of the absorption near the edge is uncertain. Where that absorption is strong, the index is uncertain too, even at long wavelengths. In a magnet one shift for all transitions is crude, and those within an ion's own shell, which colour many such crystals, are missing. Local fields would lower the index and the absorption most for light polarised perpendicular to its layers. In our tests on four layered semiconductors, that index less the one within the layers was 0.2 to 0.6 too high, so a large birefringence may be half the real one, and a small one many times too small or of the wrong sign. With uranium, spin–orbit coupling could lower the edge by anything from almost nothing to about 1.2 eV, and no value from this spectrum is corrected for that. If p, d or f levels of uranium form a band edge, spin–orbit coupling mixes them, which can brighten a weak or forbidden transition, though not one that parity forbids, and can shrink the spread between polarisations. r²SCAN+rVV10 misplaces the f levels of uranium, so the transitions from or to them are unreliable.", "The remaining notes are on the crystal's structure and ground state.", "The crystal's relaxation began in space group C2/c with 12 atoms in the primitive cell, and didn't keep that symmetry.", "The magnetic order is undecided, since the lowest states are too close to rank with confidence.", "The gap depends on the order: in r²SCAN+rVV10 and on the same k-points, another state, with a net moment of 1.0 μB per formula unit, has a gap that is 0.16 eV narrower."]}, "run_times": {"this_property": ["HSE06 single point with band energies, with its SCF unconverged, 2 runs (12 atoms, 30 k-points, bands at 8 k-points, spin-polarised): 65 s to 1.9 min each on 16 vCPUs (AMD EPYC).", "PBEsol+U single point, 2 runs (12 atoms, 12 k-points, spin-polarised): 12 to 19 s each on 4 vCPUs (Intel Xeon).", "PBEsol+U search for the lowest filling of the orbitals (12 atoms, 12 k-points, spin-polarised, light settings): 41 s on 4 vCPUs (Intel Xeon).", "HSE06 single point with band energies (12 atoms, 30 k-points, bands at 8 k-points, spin-polarised): 8.1 min on 16 vCPUs (Intel Xeon).", "r²SCAN+rVV10 single point with independent-particle optics, 2 runs (12 atoms, 160 k-points, spin-polarised): 1.8 min (1 k-point for the optics, 42 empty bands) and 24 min (77 empty bands, k·p interpolation between the k-points) on 16 vCPUs (Intel Xeon).", "Together these used 9.8 vCPU-hours."]}}